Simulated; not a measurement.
{"formula": "SiC", "crystal": "4H-SiC", "space_group": "P6_3mc", "property": "how much a point defect lowers the lattice thermal conductivity", "of": {"defect": "Mn on C's site", "site": "2a (0, 0, 0.1874)", "charge": 1, "unpaired_electrons": 2, "guest's_distance_from_that_site_in_r²SCAN_Å": 1.03, "masses_amu": {"Mn": 54.9, "C": 12.0}, "1e20_per_cm3_as_percent_of_the_atoms": 0.1}, "series": ["Defects on C's site in 4H-SiC, at a charge of +1, as scatterers of heat", "Mn on C's site in 4H-SiC, at each charge, as a scatterer of heat", "Mn on C's site in different crystals, at a charge of +1, as a scatterer of heat"], "method": {"programs": "VASP 6.6.1 for the forces, phono3py 4.13 for three-phonon scattering and the Boltzmann equation, FourPhonon 1.3 for four-phonon scattering, and our own scripts for the sum over the three lowest branches, isotope scattering (by Tamura's formula), relaxations, force constants and T-matrix", "steps": ["The defect's spin and starting structure were taken from a separate search of ours in VASP, among several structures. By that search's energies in r²SCAN, set against HSE06's band edges, this is its stable charge for Fermi levels from 1.35 to 2.05 eV above the valence-band top, in a gap of 3.14 eV.", "It was relaxed in r²SCAN in supercells of 72 and 256 sites, and from r²SCAN's structure in HSE06 and in PBEsol in 72, each at that method's own lattice constants, in a uniform background charge, with its spin held. Since one k-point can distort a defect in the small supercell, r²SCAN relaxed it there with 3 symmetric ones, and the force that one alone then leaves was taken out of the other two methods' relaxations. Its distances and stretching constants are given for the large supercell in r²SCAN, and for the small one in the other two. ", "In each of those, force constants were calculated for the guest and its first neighbours, and for any far-moved or spin-bearing atoms and their neighbours, by moves of ±0.02 Å, with symmetry used for equivalent atoms. In r²SCAN's small supercell that was done for the nearest 21 atoms, out to about the second neighbours, and every method takes the outer ones' part from there. HSE06 and PBEsol take the change from the small supercell to the large one from r²SCAN. Further out, to about 8 Å, the change in the force constants comes from the defect's strain and the pure crystal's third-order constants.", "Each phonon's rate of scattering is the T-matrix's, which holds to all orders for one defect in an endless crystal (after Mingo and others, 2010). It's averaged over the defect's orientations, multiplied by the concentration, and added to the phonon's other rates. A rate that is given for a frequency is a weighted mean over the phonons within about 12% of it, each scaled to it as the fourth power (or within about 20% and as the square, for the pure crystal's). So near a sharp resonance it can be far from the rate at that very frequency. Mass and bonds interfere, so their separate parts don't add up to the whole. A resonance here is a frequency at which one scattering channel's phase shift rises through an odd multiple of π/2, where that channel scatters as strongly as it can. It may be sharp or very broad, and is counted only if the shift goes on by at least 0.1π before it falls back. The shifts are found with the crystal's spectrum smoothed over about 0.2% of its highest frequency, so a resonance that needs a sharper feature of that spectrum, such as a flat band's edge, isn't counted. In 200 tests on coarser grids of frequencies and wavevectors, 96% gave the same result within 3%. In the others the lowest resonance moved by up to 60%, or was found on only one grid.", "The pure crystal was relaxed in each method, at 0 K and with no thermal expansion. HSE06's was relaxed in r²SCAN with the hybrid's change in the forces and stress added, as found in a supercell of 72 atoms.", "Its harmonic force constants come from moving each atom by ±0.02 Å, in r²SCAN in a supercell of 256 atoms. HSE06's and PBEsol's are those, plus the method's own difference from r²SCAN in 72 atoms. Each supercell has one k-point, away from Γ, and a cutoff of 420 eV. The dipoles' long-range part has VASP's Born charges in PBEsol, and the electronic permittivity in r²SCAN from our DFT code. It's multiplied by 1.02 in HSE06 and 0.92 in PBEsol, as fitted to their distant force constants.", "Its third- and fourth-order constants were fitted to the forces in small, randomly shaken supercells, in r²SCAN and in PBEsol. HSE06 has no fit of its own. It takes r²SCAN's, with the third order multiplied by 1.03, the ratio of the two methods' cubic forces in one shaken supercell.", "The conductivity is the lattice's alone, with three-phonon, four-phonon and natural isotope scattering, and is a mean over directions unless one is named. Relaxation times were summed over a mesh of 3,703 wavevectors, except in the three lowest branches, which our own script summed over 6,000 distinct ones that crowd towards Γ. There the three- and four-phonon rates are interpolated, with the three-phonon ones near Γ calculated on meshes two and four times as fine. For longer waves than were calculated, both are taken to fall as the square of the frequency. What the full solution of the Boltzmann equation adds to the relaxation times' result was taken from a mesh of 1,125 wavevectors, and the tunnelling between branches was added."], "known_error": "This method missed our pass mark against measurements at 300 K. For 11 impurities that give few free carriers, r²SCAN's added thermal resistivity is typically off by a factor of 1.6, either way, where the mark was 1.5. The worst three are off by 2.5 to 3, and the conductivity itself typically by 22%. Of 21 pairs of their samples that differ clearly, 15 are in the right order. A twelfth impurity gave no result. It's much worse for dopants that give free carriers. For five in Si, 3C-SiC and GaN, the measured added resistivity is typically four times r²SCAN's, and can be far more, probably because the carriers' own scattering is left out. So these values aren't those of a crystal with that many free carriers. The change in the force constants is cut off beyond the nearest atoms, in every method alike. Against r²SCAN's own forces for a frozen sound wave, on ten dopants, that put the bonds' part of the scattering off by about 10% in the middle of the acoustic band, and by a typical factor of 1.5 (2.7 at worst) at the lowest frequencies tested, either way. Against published calculations of 12 defects, r²SCAN's added resistivity is within 40% for nine. For three shallow dopants it's about two to four times smaller than theirs, which we haven't explained."}, "results": {"r²SCAN": {"mean_conductivity_at_300_K_without_free_carriers_W_per_m_K": {"pure": 412, "1e17 per cm³": 410, "1e18 per cm³": 390, "1e19 per cm³": 297, "1e20 per cm³": 152, "1e21 per cm³": 55.9}, "defects_per_cm3_that_lower_it_by": {"a tenth": 2.1e+18, "half": 4.1e+19}, "with_1e20_defects_per_cm3": {"fall_at_300_K_percent": 63, "added_thermal_resistivity_at_300_K_m_K_per_kW": 4.2, "conductivity_at_300_K_with_part_of_the_scattering_W_per_m_K": {"the change of mass alone": 226, "the change of the bonds alone": 196}, "other_conductivities_W_per_m_K": {"across c, at 300 K": {"pure": 438, "with_defects": 153}, "along c, at 300 K": {"pure": 360, "with_defects": 148}, "at 200 K": {"pure": 898, "with_defects": 255}, "at 400 K": {"pure": 260, "with_defects": 112}, "at 600 K": {"pure": 150, "with_defects": 77.6}, "with boundaries that limit free paths to 20 nm, at 300 K": {"pure": 32.1, "with_defects": 21.9}, "with boundaries that limit free paths to 100 nm, at 300 K": {"pure": 93.8, "with_defects": 41.2}, "with boundaries that limit free paths to 1000 nm, at 300 K": {"pure": 233, "with_defects": 70.0}}, "below_which_half_of_the_heat_is_carried_by_relaxation_times_at_300_K": {"frequency_THz": {"pure": 5.1}, "free_path_nm": {"pure": 700}}, "mean_scattering_rates_of_phonons_at_300_K_per_ns": {"2 THz": {"by_the_defects": 0.56, "by_their_mass_alone": 0.18, "by_their_bonds_alone": 0.32, "in_the_pure_crystal": 1.9}, "3 THz": {"by_the_defects": 4.0, "by_their_mass_alone": 1.1, "by_their_bonds_alone": 1.8, "in_the_pure_crystal": 6.6}, "4 THz": {"by_the_defects": 30, "by_their_mass_alone": 4.5, "by_their_bonds_alone": 6.5, "in_the_pure_crystal": 6.6}, "6 THz": {"by_the_defects": 250, "by_their_mass_alone": 56, "by_their_bonds_alone": 72, "in_the_pure_crystal": 22}, "8 THz": {"by_the_defects": 190, "by_their_mass_alone": 120, "by_their_bonds_alone": 220, "in_the_pure_crystal": 30}, "12 THz": {"by_the_defects": 150, "by_their_mass_alone": 49, "by_their_bonds_alone": 150, "in_the_pure_crystal": 100}}}, "lowest_resonance": {"frequency_THz": 4.9}, "the_guest's_neighbours": [{"to": "3 Si", "distance_Å": 2.14, "stretching_constant_eV_per_Å2": 14.9}, {"to": "1 C", "distance_Å": 2.29, "stretching_constant_eV_per_Å2": 2.7}, {"to": "2 C", "distance_Å": 2.32, "stretching_constant_eV_per_Å2": 2.1}, {"to": "1 Si", "distance_Å": 2.69, "stretching_constant_eV_per_Å2": -0.3}], "C's_neighbours_in_the_pure_crystal": [{"to": "4 Si", "distance_Å": 1.89, "stretching_constant_eV_per_Å2": 10.1}], "principal_stiffnesses_against_moving_that_atom_alone_eV_per_Å2": {"Mn": [9.3, 24.6, 24.7], "C in the pure crystal": [25.3, 25.3, 25.5]}}, "HSE06": {"mean_conductivity_at_300_K_without_free_carriers_W_per_m_K": {"pure": 454, "1e17 per cm³": 450, "1e18 per cm³": 420, "1e19 per cm³": 308, "1e20 per cm³": 150, "1e21 per cm³": 53.0}, "defects_per_cm3_that_lower_it_by": {"a tenth": 1.5e+18, "half": 3.1e+19}, "with_1e20_defects_per_cm3": {"fall_at_300_K_percent": 67, "added_thermal_resistivity_at_300_K_m_K_per_kW": 4.4, "conductivity_at_300_K_with_part_of_the_scattering_W_per_m_K": {"the change of mass alone": 241, "the change of the bonds alone": 185}, "other_conductivities_W_per_m_K": {"across c, at 300 K": {"pure": 482, "with_defects": 152}, "along c, at 300 K": {"pure": 396, "with_defects": 146}, "at 200 K": {"pure": 973, "with_defects": 244}, "at 400 K": {"pure": 287, "with_defects": 113}, "at 600 K": {"pure": 165, "with_defects": 79.3}, "with boundaries that limit free paths to 20 nm, at 300 K": {"pure": 33.0, "with_defects": 22.3}, "with boundaries that limit free paths to 100 nm, at 300 K": {"pure": 98.2, "with_defects": 41.7}, "with boundaries that limit free paths to 1000 nm, at 300 K": {"pure": 251, "with_defects": 68.7}}, "below_which_half_of_the_heat_is_carried_by_relaxation_times_at_300_K": {"frequency_THz": {"pure": 5.1}, "free_path_nm": {"pure": 820}}, "mean_scattering_rates_of_phonons_at_300_K_per_ns": {"2 THz": {"by_the_defects": 0.71, "by_their_mass_alone": 0.18, "by_their_bonds_alone": 0.44, "in_the_pure_crystal": 1.8}, "3 THz": {"by_the_defects": 5.5, "by_their_mass_alone": 1.1, "by_their_bonds_alone": 2.6, "in_the_pure_crystal": 6.0}, "4 THz": {"by_the_defects": 59, "by_their_mass_alone": 4.5, "by_their_bonds_alone": 11, "in_the_pure_crystal": 5.9}, "6 THz": {"by_the_defects": 180, "by_their_mass_alone": 57, "by_their_bonds_alone": 160, "in_the_pure_crystal": 20}, "8 THz": {"by_the_defects": 200, "by_their_mass_alone": 120, "by_their_bonds_alone": 220, "in_the_pure_crystal": 30}, "12 THz": {"by_the_defects": 150, "by_their_mass_alone": 48, "by_their_bonds_alone": 150, "in_the_pure_crystal": 91}}}, "lowest_resonance": {"frequency_THz": 4.7}, "the_guest's_neighbours": [{"to": "3 Si", "distance_Å": 2.14, "stretching_constant_eV_per_Å2": 14.5}, {"to": "1 C"}, {"to": "2 C", "distance_Å": 2.31, "stretching_constant_eV_per_Å2": 2.2}, {"to": "1 Si", "distance_Å": 2.71, "stretching_constant_eV_per_Å2": -0.3}], "C's_neighbours_in_the_pure_crystal": [{"to": "4 Si", "distance_Å": 1.88, "stretching_constant_eV_per_Å2": 10.6}], "principal_stiffnesses_against_moving_that_atom_alone_eV_per_Å2": {"Mn": [8.7, 23.0, 23.6], "C in the pure crystal": [26.1, 26.1, 26.2]}}, "PBEsol": {"mean_conductivity_at_300_K_without_free_carriers_W_per_m_K": {"pure": 415, "1e17 per cm³": 411, "1e18 per cm³": 384, "1e19 per cm³": 278, "1e20 per cm³": 135, "1e21 per cm³": 48.8}, "defects_per_cm3_that_lower_it_by": {"a tenth": 1.5e+18, "half": 2.9e+19}, "with_1e20_defects_per_cm3": {"fall_at_300_K_percent": 67, "added_thermal_resistivity_at_300_K_m_K_per_kW": 5.0, "conductivity_at_300_K_with_part_of_the_scattering_W_per_m_K": {"the change of mass alone": 222, "the change of the bonds alone": 170}, "other_conductivities_W_per_m_K": {"across c, at 300 K": {"pure": 440, "with_defects": 137}, "along c, at 300 K": {"pure": 363, "with_defects": 132}, "at 200 K": {"pure": 888, "with_defects": 219}, "at 400 K": {"pure": 262, "with_defects": 101}, "at 600 K": {"pure": 151, "with_defects": 71.3}, "with boundaries that limit free paths to 20 nm, at 300 K": {"pure": 31.6, "with_defects": 21.4}, "with boundaries that limit free paths to 100 nm, at 300 K": {"pure": 92.0, "with_defects": 39.3}, "with boundaries that limit free paths to 1000 nm, at 300 K": {"pure": 230, "with_defects": 63.1}}, "below_which_half_of_the_heat_is_carried_by_relaxation_times_at_300_K": {"frequency_THz": {"pure": 4.9}, "free_path_nm": {"pure": 850}}, "mean_scattering_rates_of_phonons_at_300_K_per_ns": {"2 THz": {"by_the_defects": 0.84, "by_their_mass_alone": 0.21, "by_their_bonds_alone": 0.5, "in_the_pure_crystal": 2.2}, "3 THz": {"by_the_defects": 7.7, "by_their_mass_alone": 1.3, "by_their_bonds_alone": 3.1, "in_the_pure_crystal": 6.0}, "4 THz": {"by_the_defects": 190, "by_their_mass_alone": 5.5, "by_their_bonds_alone": 13, "in_the_pure_crystal": 5.8}, "6 THz": {"by_the_defects": 200, "by_their_mass_alone": 76, "by_their_bonds_alone": 200, "in_the_pure_crystal": 23}, "8 THz": {"by_the_defects": 180, "by_their_mass_alone": 92, "by_their_bonds_alone": 170, "in_the_pure_crystal": 35}, "12 THz": {"by_the_defects": 150, "by_their_mass_alone": 46, "by_their_bonds_alone": 150, "in_the_pure_crystal": 100}}}, "lowest_resonance": {"frequency_THz": 4.1}, "the_guest's_neighbours": [{"to": "3 Si", "distance_Å": 2.14, "stretching_constant_eV_per_Å2": 13.9}, {"to": "1 C", "stretching_constant_eV_per_Å2": 4.0}, {"to": "2 C", "distance_Å": 2.26, "stretching_constant_eV_per_Å2": 2.8}, {"to": "1 Si", "distance_Å": 2.78, "stretching_constant_eV_per_Å2": -1.1}], "C's_neighbours_in_the_pure_crystal": [{"to": "4 Si", "distance_Å": 1.89, "stretching_constant_eV_per_Å2": 10.2}], "principal_stiffnesses_against_moving_that_atom_alone_eV_per_Å2": {"Mn": [8.0, 23.8, 23.9], "C in the pure crystal": [24.3, 24.3, 24.3]}}}, "structure": {"host": {"cell_in_Å": {"r²SCAN": {"a": 3.076, "c": 10.071}, "HSE06": {"a": 3.069, "c": 10.048}, "PBEsol": {"a": 3.079, "c": 10.08}}, "sites_in_r²SCAN": [["Si", "2a", 0.0, 0.0, 0.0], ["Si", "2b", 0.3333, 0.6667, 0.25], ["C", "2a", 0.0, 0.0, 0.1874], ["C", "2b", 0.3333, 0.6667, 0.4381]], "starting_structure": "a calculated one from the Alexandria database"}, "the_guest's_place_in_r²SCAN_as_fractions_of_the_cell": [0.361, 0.18, 0.152], "nearby_atoms_in_r²SCAN_in_Å_from_the_guest_with_x_along_a_and_y_in_the_plane_of_a_and_b": [["Mn", 0.0, 0.0, 0.0], ["Si", -0.96, -0.55, -1.83], ["Si", -0.94, 1.53, 1.15], ["Si", 0.86, -1.58, 1.15], ["C", 0.69, 0.4, -2.15], ["C", 2.23, -0.49, 0.36], ["C", 0.69, 2.18, 0.36], ["Si", -2.19, -1.27, 0.91], ["Si", 2.25, -0.51, -1.55], ["Si", 0.68, 2.2, -1.55], ["Si", 2.25, 1.3, 1.02], ["C", -2.43, 2.25, 0.36], ["C", 0.74, -3.22, 0.36], ["C", -2.44, 0.43, -2.23], ["C", -0.85, -2.33, -2.23], ["C", -0.84, 1.35, 2.97], ["C", 0.75, -1.4, 2.97]]}, "notes": {"on all the methods": ["These values are for this defect alone, spread at random, with no clusters or precipitates. The higher concentrations may be far more than the crystal can dissolve.", "A charged defect comes with free carriers or with other defects that balance its charge, and their own scattering is left out, as is any heat that carriers conduct. For a shallow dopant, the free carriers can scatter more than the dopant does.", "The charge's pull on the ions is included only within the supercell. In 16 tests in r²SCAN, carrying it on to 11 Å by Coulomb's law typically raised the added resistivity by about 10% (from −4 to +21%), so it's probably a little low here, unless other charges screen that pull. The rates at the lowest frequencies typically rose by half, and at most nearly threefold, while some others fell. In 56 more tests it moved the lowest resonance by over 10% in about a tenth, and at most by a factor of two.", "Scattering by the defect's spin, or by its hopping between equivalent distortions, is left out.", "In r²SCAN the guest has moved 1.0 Å off the site of the C that it replaces, so it isn't a plain substitution, and is more like an interstitial beside a vacancy.", "Spin–orbit coupling is left out.", "In r²SCAN, the added resistivity at 1e20 per cm³ changes by 3.3% without the finest mesh of wavevectors, by relaxation times, and by 3.1% if the second neighbours' own force constants come from the strain alone.", "In the small supercell, one k-point leaves a force of up to 0.20 eV/Å in r²SCAN on the structure that was relaxed with several. So the defect feels its periodic images strongly there, and the other methods' differences from r²SCAN are less sure.", "The pure crystal's own force constants and scattering rates were calculated once beforehand, in 392 core-hours, which the runs below leave out.", "VASP prints its BRMIX warning once in a charged cell's first, rough run, since that starts from neutral atoms' density. That one is harmless."]}, "run_times": ["r²SCAN relaxation in VASP, 4 runs (72 to 256 atoms): 532 to 13,667 s each on 32 vCPUs (AMD EPYC, Intel Xeon).", "r²SCAN relaxation in VASP (72 atoms): 458 s on 16 vCPUs (Intel Xeon).", "r²SCAN force constants in VASP, 3 runs (72 atoms): 1,685 to 2,516 s each on 16 vCPUs (AMD EPYC, Intel Xeon).", "the change in the force constants, and the supercell's stability, 4 runs: 2 to 3 s each on 4 vCPUs (AMD EPYC, Intel Xeon).", "r²SCAN force constants in VASP, 4 runs (256 atoms): 4,318 to 9,088 s each on 32 vCPUs (AMD EPYC, Intel Xeon).", "the change in the force constants, matched between the supercells, 3 runs: 2 to 3 s each on 4 vCPUs (AMD EPYC, Intel Xeon).", "the T-matrix, and the Boltzmann equation in phono3py, 3 runs: 260 to 284 s each on 16 vCPUs (Intel Xeon).", "the scattering's phase shifts, for any resonances, 3 runs: 70 to 76 s each on 16 vCPUs (AMD EPYC, Intel Xeon).", "HSE06 relaxation in VASP (72 atoms): 1,192 s on 16 vCPUs (AMD EPYC).", "HSE06 single point, with the orbitals' phases, in VASP (72 atoms): 514 s on 16 vCPUs (AMD EPYC).", "HSE06 force constants in VASP, 3 runs (72 atoms): 1,142 to 3,756 s each on 16 vCPUs (Intel Xeon).", "PBEsol relaxation in VASP (72 atoms): 216 s on 16 vCPUs (AMD EPYC).", "PBEsol force constants in VASP (72 atoms): 1,106 s on 16 vCPUs (AMD EPYC)."]}